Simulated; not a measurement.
{"formula": "Ag2BeSiSe4", "space_group": "I-4", "property": "point defect", "of": {"defect": "Si vacancy"}, "method": {"name": "r²SCAN supercell at one k-point, searched from several starting structures in PBEsol, corrected for its size, and set against HSE06's band edges", "program": "VASP 6.6.1, with our DFT code for the band edges and the permittivity, and pydefect 0.10.1 for the correction", "known_error": "This sort of defect wasn't checked systematically, but donors' levels deeper than 0.1 eV were 0.4 eV from measured ones on average, and anion vacancies' 0.6 eV, and localised holes were up to 0.8 eV too deep; formation energies were 0.5 eV off for Schottky and Frenkel pairs, nearly all in halides, and a like calculation of neutral oxygen vacancies was 0.8 eV off."}, "notes": ["Charges from +2 to −4 were calculated, in a supercell of 48 atoms whose images lie 10.7 Å apart. There, at one mean-value k-point, away from Γ, VASP relaxed 43 defect structures with PBEsol, and then, with r²SCAN, the best at each charge that the defect held. A relaxation stops, often at its first step in the second functional, once it is predicted to gain under 4 meV more in the first or 8 meV in the second, and that gain is counted. One that runs out of steps may have up to 50 meV left. The size correction (after Kumagai and Oba) uses a static permittivity of 8.9 to 9.6 by axis.", "The remaining notes are on the crystal's structure and ground state.", "r²SCAN puts Cu's and Ag's filled d levels too high, so such a compound's gap is typically 0.6 to 1.1 eV too narrow, and can close."], "caution": "Some of these results are doubtful; see the notes after them.", "structure": {"cell": {"a": 5.907, "c": 10.243}, "sites": [["Ag", "2a", 0, 0, 0], ["Ag", "2c", 0, 0.5, 0.25], ["Be", "2b", 0, 0, 0.5], ["Si", "2d", 0, 0.5, 0.75], ["Se", "8g", 0.1946, 0.2484, 0.6219]], "relaxed_in": "r²SCAN", "starting_structure": "a calculated one from the Alexandria database"}, "values": {"host_band_gap_eV": 2.44, "stable_charges": null, "transition_levels": [{"charges": "+2/+1", "above_valence_band_eV": 0.53, "below_conduction_band_eV": 1.91}, {"charges": "+1/0", "above_valence_band_eV": 0.71, "below_conduction_band_eV": 1.73}, {"charges": "0/-1", "above_valence_band_eV": 1.14, "below_conduction_band_eV": 1.3}, {"charges": "-1/-2", "above_valence_band_eV": null, "below_conduction_band_eV": null}, {"charges": "-2/-3", "above_valence_band_eV": null, "below_conduction_band_eV": null}], "formation_energy_with_fermi_level_at_valence_band_top_eV": {"+2": 0.86, "+1": 1.4, "0": 2.11, "-1": 3.25, "-2": null, "-3": 5.61, "-4": 8.07}, "formation_energy_with_fermi_level_in_mid_gap_eV": null, "growth_for_these_energies": {"favours_the_defect": "most", "chemical_potentials_from_elements_at_0_K_eV": {"Si": -1.58}, "in_equilibrium_with": ["the phases into which the crystal would decompose, in its place", "elemental Se", "solid SiSe₂ (structure by analogy)"]}, "opposite_growth": {"chemical_potentials_from_elements_at_0_K_eV": {"Si": -0.49}, "in_equilibrium_with": ["the phases into which the crystal would decompose, in its place", "elemental Ag", "solid Ag₈SiSe₆ from Alexandria", "solid SiSe₂ (structure by analogy)"], "adds_to_formation_energy_eV": 1.08}, "unpaired_electrons": {"+2": 0, "+1": 1, "0": 0, "-1": 1, "-2": 0, "-3": 1}, "capture_of_a_carrier": {"charge_before": 0, "captures": "electron", "zero_phonon_line_eV": 1.3, "relaxation_energy_eV": 1.3, "mean_phonon_energy_meV": null, "huang_rhys_factor": null, "classical_barrier_to_nonradiative_capture_eV": null, "emission_peak_if_radiative_eV": null, "emission_width_at_300_K_eV": null}}, "ground_state": {"method": "r²SCAN", "program": "our DFT code", "energy_above_hull_meV_per_atom": 17, "magnetic_order": "none"}, "notes_on_the_results": {"notes": ["Aligned by the mean electrostatic potential, HSE06's valence-band top lies 0.39 eV below r²SCAN's, and its conduction-band bottom 0.17 eV above r²SCAN's, whose gap is 1.87 eV with the supercell's settings. Unless it is said below, a deep level stays put while those edges move, so its depth changes by that edge's shift.", "The charges' crossing (−1/−4) lies 1.61 eV above the valence-band top.", "At a charge of −4, one Ag atom nearby moves 3.8 Å, into the empty site, and then has 4 Se at 2.56 to 2.67 Å. At a charge of −1, with one unpaired electron and 48% of the atoms' spin on two Se and one Ag, one Ag atom nearby moves 2.2 Å towards the site, and then has 4 Se at 2.61 to 2.73 Å, 1 Ag at 2.85 Å and 1 Be at 3.13 Å, and two Se have formed a bond of 2.42 Å. At a charge of 0, one Se atom nearby moves 1.7 Å towards the site, and then has 2 Se at 2.42 Å and 1 Ag at 2.63 Å. At a charge of +1, with one unpaired electron and 46% of the atoms' spin on one Se, one Se atom nearby moves 1.8 Å towards the site, and then has 2 Se at 2.42 Å and 1 Ag at 2.73 Å. At a charge of +2, one Se atom nearby moves 2.2 Å, into the empty site, and then has 3 Se at 2.40 to 2.45 Å. At a charge of −3 the defect has the localised hole. 25% of its orbital is on one Ag, with 40% in all on two Se nearby. The Ag's 4 bonds to Se, of 2.56 to 2.67 Å, shorten by between 0.02 and 0.10 Å. Farther out, one Ag at 3.83 Å moves most, by 0.19 Å.", "At a charge of −2 it or the atoms near it can rearrange, but the best such structure that was found misses being stable by 0.27 eV where it comes nearest: one Ag atom nearby moves 2.0 Å towards the site, and then has 5 Se at 2.68 to 3.05 Å and 1 Ag at 2.88 Å, and two Se have formed a bond of 2.42 Å.", "These energies put the crystal 17 meV per atom above its competing phases of other formulas, which is within the functional's error, so it is taken as level with them, which narrows the chemical potentials' range or fixes them.", "At a charge of 0 the defect can capture an electron from the conduction-band bottom, which frees 1.30 eV. The atoms then rearrange, by 28.4 amu^½ Å in mass-weighted distance, and give 1.30 eV to phonons, so the emission peaks at 0.00 eV. Of that relaxation, 0.09 eV is the correction for the cell's size, mostly for the ions' polarisation beyond it. The motion and its forces are only those within the cell. An atom moves by 1.5 Å or more, so that distance is too long if a like site lies nearer. By the forces that set off that motion, the phonons' mean energy is 15 meV, and so the Huang–Rhys factor is 85. That makes the band 0.33 eV wide at half its height in the cold, and 0.62 eV at 300 K. The two states' parabolas cross 0.00 eV up, which is the classical barrier to capture without light. Any error in HSE06's gap passes into these energies. One pair of parabolas doesn't describe so long a move, so the phonons' energy, the Huang–Rhys factor and the barrier can't be trusted. By these energies so much of what the capture frees goes to phonons that it would hardly give light, so its peak and width are only for information. In our tests in GaN, this method's emission peaks were 0.15 to 0.9 eV too low.", "At a charge of −2 at least one starting structure didn't settle, or rearranged the whole cell, and is left out. At a charge of −2 or above, the vacancy's holes can bond the anions around it in many ways. So further starting structures brought those anions together, or moved one towards the empty site. The most promising new structures, if any, were also relaxed in r²SCAN, and count where it finds them clearly lower. A still lower one isn't ruled out.", "The closed shell at a charge of −2 came out unstable beside a stable open one, from whose structure it wasn't started. So a lower form or spin of it may have been missed, and its energy and levels aren't settled. That charge may be the lowest in mid-gap, so the energy there isn't settled. With the Fermi level at the conduction-band bottom, Be on Si's site and a distant vacancy of Be together cost 2.6 eV less, so there this vacancy may turn into such a pair.", "These numbers aren't settled, and are only for information. The charges that came out stable are +2, +1, 0, −1 and −3. With the Fermi level at the valence-band top, the formation energy came out at 4.70 eV at a charge of −2. Counted from the valence-band top, the runs put the level (−1/−3) at 1.18 eV. In mid-gap the formation energy came out at 1.95 eV.", "With the Fermi level less than 0.57 eV below the conduction-band bottom its energy is below zero, so it would form until it had pushed the Fermi level back.", "The size correction reaches 3.7 eV, so the energy at a charge of −4 is less sure. The charge +1 is stable by only 0.09 eV, which is within this method's error, so it may not be stable at all. At a charge of −4 it has in effect become Ag on Si's site beside a vacancy of Ag. At a charge of +2 it has in effect become Se on Si's site beside a vacancy of Se. No barrier to that change was calculated, so a plain vacancy may persist, with other levels. Only the nearest neighbours are listed, so longer bonds may be left out. HSE06 often makes so wide a gap too narrow, by a few tenths of an eV or, in the widest, by over 2 eV, so levels may lie further from one edge or both than is given, and one just inside the true gap may be missed. The edges' error also passes into the formation energies of charged states, and of those with a shallow or localised carrier."]}, "run_times": {"this_property": ["Our DFT code, r²SCAN single point (8 atoms, 4×4×4 k-mesh): 11 s on 4 vCPUs (AMD EPYC).", "Our DFT code, HSE06 single point with band energies (8 atoms, 4×4×4 k-mesh, bands at 2 k-points): 35 s on 16 vCPUs (AMD EPYC).", "Our DFT code, r²SCAN single point with band energies (8 atoms, 5×5×5 k-mesh, bands at 4 k-points): 9 s on 4 vCPUs (AMD EPYC).", "Our DFT code, r²SCAN DFPT Γ-point phonons, permittivity and Born charges with their ground state (8 atoms, 5×5×5 k-mesh, further k-points of its own for the field's response): 58 s on 16 vCPUs (AMD EPYC).", "pydefect, finite-size charge corrections, 50 runs: 1 to 3 s each on 4 vCPUs, summing to 1.8 min.", "Its runs, timed or not, include those on the perfect crystal, and any on an element, but not those behind its hull of competing phases."]}}